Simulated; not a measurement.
{"material": "amorphous SiO₂/largely crystalline HfO₂ with an oxide layer of 50% Mg and 50% W, at 3.6×10¹⁴ cations/cm²", "family": "thinner and thicker dipole layers between amorphous silica and largely crystalline hafnia", "design": {"dopant": "Mg", "codopant": "W", "share": 50, "cations": 4}, "added_cations_1e14_per_cm2": {"Mg": 1.81, "W": 1.81}, "method": "Learned potentials made this structure. NEP89 quenched the two films, and PET-MAD relaxed them, and then, with every mass set to 25 u, melted the middle of the stack at 5000 K, held it at 3200 K for 4.5 ps, cooled it to 1400 K in 9 ps and then to 100 K, and relaxed it. r²SCAN at 500 eV (PAW, Γ point, dipole correction) then relaxed it for up to 12 steps, towards 0.12 eV/Å. Atoms tagged 0 stayed where the potentials put them, and those tagged 2 moved as one body. The undoped stacks' and crystalline oxides' values were calculated beforehand in the DFT code, with the same PAW files. A threshold shift is the vacuum step of a blank, which is the same stack with a layer of HfO₂, less this stack's. The blank's layer has as many cations as this one. What HSE06 adds to the blank is taken from a blank with eight. No cell was tested for whether bonds still join the silica to the hafnia.", "check_against_measurements": "At this dose the method failed its check. With La, Al and Y, mean shifts from the blank were 0.165 V off, where predicting no shift gives 0.166, though the three came out in the measured order. From the stack with no layer, which wasn't the check's zero, they were 0.05 V off. The measured values were interpolated or scaled from other doses, and the other elements and quantities are unchecked at this one. Measured with Mg alone, in other stacks: −0.2 V (Ritzenthaler et al., ICICDT 2015) and −0.5 V (Sato et al., VLSI Symposium 2008), both at unknown doses. No measured shift was compared for W.", "limits": "There is no silicon channel, gate metal or fixed charge, and the layer was put at the interface by hand. The potentials have no explicit long-range electrostatics. PET-MAD's energies favour large dipoles more than r²SCAN's do, so it probably exaggerates differences between layers. The slab's free faces can set its gap. The melt's height is fixed by an assumed volume for each oxide, which the added thickness mostly repeats.", "note": "This is one small glass. Its step scatters from glass to glass by 0.6 to 1.2 V, depending on the layer, so only the mean of many is a prediction. A state's shares are as the DFT code divides it among the atoms, and another division would give other shares.", "zero_of_the_shifts": "The blank only adds HfO₂ to HfO₂, which should shift nothing, yet its vacuum step lies 0.21 ± 0.05 V from that of the stack with no layer, for an unknown cause. So the zero of these shifts is unsure by about that much, and those from the blank were mostly more negative than the measured ones.", "threshold_shift_of_all_cells_V": {"mean": -0.209, "standard_error": 0.069, "cells": 128, "mean_from_the_stack_with_no_layer": 0.004}, "r2SCAN": {"vacuum_step_hafnia_less_silica_eV": -1.656, "slab_gap_eV": 3.132, "highest_filled_state_shares": {"Si": 0.03, "O": 0.94, "Hf": 0.01, "W": 0.0, "Mg": 0.01}, "lowest_empty_state_shares": {"Si": 0.0, "O": 0.39, "Hf": 0.08, "W": 0.53, "Mg": 0.0}, "threshold_shift_V": -0.317, "largest_force_left_eV_per_angstrom": 0.062, "dopants": {"Mg": {"effective_coordination_number": 4.22, "oxygen_bond_angstrom": 2.029, "share_of_its_oxygens_on_Si": 0.5, "share_of_its_oxygens_on_Hf": 0.7}, "W": {"effective_coordination_number": 4.59, "oxygen_bond_angstrom": 1.833, "share_of_its_oxygens_on_Si": 0.0, "share_of_its_oxygens_on_Hf": 0.9}}, "Si_O_Si_bridges": 44, "oxygens_on_one_Si": 8, "O_O_bonds": 0}, "structure_from_the_learned_potentials": {"cell_angstrom": [10.5, 10.5, 28.0], "elements": "Si O O O O O Si Si Si O O Si O O O O Si O Si O O Si Si O O O Si O O Si O O Si Si O Si O Si O O Si Si Si O O O O O Si O O O O O O O O O Si O O O Si O Si O Si O O O Si O Hf Hf Hf O O O O O O O O O O O O Hf Hf Hf O O Hf Hf Hf O Hf Hf O Hf Hf O O O O O Hf O O O Hf Hf O Hf O O O Hf O Hf O O O O O O O O Hf O O O O O O Hf Hf Hf O Hf O O O O W O O O O Mg O O O Mg O W", "tags": "111000101110100101011000000101000111100011001001010100101011011010010101222211222112211111121122212121211122111121112212211112222212212122211122111111111111", "positions_angstrom": [[9.555, 6.105, 11.092], [9.011, 5.158, 9.886], [4.838, 0.115, 10.141], [1.648, 9.165, 5.656], [3.771, 7.743, 5.278], [7.476, 1.032, 5.919], [1.013, 1.055, 11.529], [8.667, 5.42, 8.332], [9.702, 4.54, 13.942], [4.185, 9.21, 12.447], [5.177, 1.062, 12.539], [5.131, 8.196, 6.065], [2.521, 6.357, 14.998], [7.151, 5.95, 8.212], [3.136, 3.356, 7.221], [7.361, 7.5, 13.562], [9.757, 3.975, 6.31], [9.565, 5.273, 12.505], [4.71, 3.02, 7.193], [6.467, 3.302, 12.781], [2.212, 4.131, 9.452], [0.182, 9.459, 6.272], [2.316, 7.725, 5.974], [6.136, 0.165, 7.941], [9.752, 8.157, 5.935], [8.655, 4.036, 7.498], [6.038, 0.501, 6.382], [2.122, 7.694, 12.222], [9.465, 2.635, 5.505], [2.744, 3.72, 10.953], [4.958, 1.707, 6.255], [1.26, 6.576, 5.555], [10.224, 6.617, 6.12], [5.26, 10.116, 11.667], [4.274, 3.202, 11.235], [5.636, 2.444, 11.718], [9.268, 5.543, 15.177], [5.891, 5.716, 7.223], [1.317, 1.88, 8.523], [0.708, 3.971, 7.027], [5.683, 1.208, 9.227], [7.098, 3.16, 14.303], [0.189, 0.71, 8.682], [9.818, 6.382, 7.691], [9.004, 9.43, 12.688], [0.458, 9.828, 7.848], [9.933, 0.17, 5.556], [6.556, 1.886, 10.471], [9.016, 1.282, 6.272], [2.097, 10.346, 11.486], [6.062, 6.858, 6.049], [0.007, 0.669, 10.287], [9.345, 1.273, 7.893], [4.539, 5.926, 8.115], [10.456, 8.01, 15.203], [2.402, 7.455, 7.585], [0.571, 6.504, 10.618], [9.585, 5.311, 5.382], [2.572, 9.205, 12.527], [3.23, 7.236, 9.931], [4.741, 8.423, 7.636], [6.616, 9.256, 11.637], [2.143, 6.623, 11.024], [5.104, 2.772, 8.738], [7.894, 8.414, 12.292], [5.697, 9.625, 5.559], [1.774, 3.389, 8.092], [2.63, 5.187, 11.646], [5.662, 4.224, 6.624], [9.383, 4.695, 18.365], [3.788, 7.325, 8.391], [8.505, 7.328, 11.205], [4.389, 4.597, 22.282], [7.889, 9.85, 22.3], [6.139, 1.933, 21.185], [7.889, 0.818, 20.908], [7.629, 10.108, 17.272], [4.456, 0.259, 16.058], [6.14, 8.555, 22.669], [4.39, 3.344, 20.697], [7.893, 8.599, 20.715], [9.776, 0.607, 15.381], [1.94, 9.493, 13.98], [6.137, 5.745, 22.715], [6.136, 0.499, 22.721], [5.272, 6.537, 15.347], [6.242, 4.711, 18.487], [1.803, 8.236, 15.584], [2.827, 0.994, 17.101], [0.713, 3.402, 18.473], [6.034, 7.719, 18.987], [4.389, 0.817, 20.9], [10.082, 6.181, 17.094], [9.367, 0.835, 17.299], [4.388, 9.852, 22.297], [0.888, 0.818, 20.901], [0.889, 4.599, 22.287], [7.795, 3.535, 18.638], [4.391, 8.597, 20.714], [6.072, 1.036, 17.048], [7.887, 4.597, 22.286], [8.068, 7.174, 16.92], [2.639, 0.501, 22.718], [6.821, 4.524, 15.103], [5.322, 10.169, 18.448], [2.587, 2.487, 18.879], [2.64, 7.187, 21.194], [9.635, 3.305, 22.661], [9.605, 2.138, 19.059], [0.647, 3.914, 14.212], [4.582, 3.642, 18.619], [1.133, 8.873, 18.63], [9.642, 8.558, 22.671], [8.014, 8.489, 18.487], [1.161, 7.369, 17.361], [4.06, 3.923, 14.627], [7.89, 6.073, 20.902], [9.638, 1.936, 21.189], [8.741, 3.18, 14.077], [9.64, 7.188, 21.195], [2.641, 5.746, 22.715], [3.772, 5.038, 17.317], [6.123, 2.151, 19.042], [9.644, 7.326, 19.005], [4.481, 2.416, 17.1], [2.64, 3.306, 22.653], [0.884, 3.345, 20.703], [9.64, 0.501, 22.722], [2.639, 1.934, 21.184], [7.888, 3.346, 20.7], [1.009, 4.769, 17.136], [9.639, 5.746, 22.715], [0.89, 6.07, 20.901], [2.492, 1.653, 15.14], [0.889, 8.596, 20.713], [0.628, 2.014, 14.747], [0.889, 9.852, 22.296], [6.14, 7.188, 21.194], [6.138, 3.303, 22.654], [7.317, 6.446, 15.177], [3.911, 8.203, 16.975], [6.373, 1.893, 15.013], [4.39, 6.07, 20.897], [2.639, 8.558, 22.667], [3.908, 5.398, 15.563], [0.336, 1.069, 12.987], [7.885, 2.238, 17.099], [1.521, 9.892, 16.78], [2.807, 7.56, 19.201], [4.402, 1.736, 14.603], [2.861, 10.048, 18.796], [9.786, 9.803, 18.553], [1.763, 2.51, 11.414], [10.169, 9.666, 14.079], [0.7, 1.988, 17.007], [4.351, 8.65, 18.611]]}, "structure_after_r2SCAN": {"cell_angstrom": [10.5, 10.5, 28.0], "elements": "Si O O O O O Si Si Si O O Si O O O O Si O Si O O Si Si O O O Si O O Si O O Si Si O Si O Si O O Si Si Si O O O O O Si O O O O O O O O O Si O O O Si O Si O Si O O O Si O Hf Hf Hf O O O O O O O O O O O O Hf Hf Hf O O Hf Hf Hf O Hf Hf O Hf Hf O O O O O Hf O O O Hf Hf O Hf O O O Hf O Hf O O O O O O O O Hf O O O O O O Hf Hf Hf O Hf O O O O W O O O O Mg O O O Mg O W", "tags": "111000101110100101011000000101000111100011001001010100101011011010010101222211222112211111121122212121211122111121112212211112222212212122211122111111111111", "positions_angstrom": [[9.609, 6.29, 11.012], [9.04, 5.251, 9.893], [4.875, 0.202, 10.152], [1.648, 9.165, 5.656], [3.771, 7.743, 5.278], [7.476, 1.032, 5.919], [1.1, 1.137, 11.466], [8.667, 5.42, 8.332], [9.852, 4.822, 13.882], [4.297, 9.343, 12.428], [5.281, 1.248, 12.496], [5.131, 8.196, 6.065], [2.737, 6.761, 14.869], [7.151, 5.95, 8.212], [3.136, 3.356, 7.221], [7.503, 7.746, 13.487], [9.757, 3.975, 6.31], [9.648, 5.547, 12.459], [4.71, 3.02, 7.193], [6.651, 3.478, 12.597], [2.23, 4.19, 9.414], [0.182, 9.459, 6.272], [2.316, 7.725, 5.974], [6.136, 0.165, 7.941], [9.752, 8.157, 5.935], [8.655, 4.036, 7.498], [6.038, 0.501, 6.382], [2.205, 7.819, 12.192], [9.465, 2.635, 5.505], [2.816, 3.822, 10.902], [4.958, 1.707, 6.255], [1.26, 6.576, 5.555], [10.224, 6.617, 6.12], [5.364, 10.272, 11.67], [4.371, 3.362, 11.188], [5.753, 2.597, 11.613], [9.427, 5.838, 15.103], [5.891, 5.716, 7.223], [1.317, 1.88, 8.523], [0.708, 3.971, 7.027], [5.722, 1.237, 9.202], [7.273, 3.448, 14.127], [0.189, 0.71, 8.682], [9.818, 6.382, 7.691], [9.226, 9.561, 12.629], [0.458, 9.828, 7.848], [9.933, 0.17, 5.556], [6.643, 1.949, 10.39], [9.016, 1.282, 6.272], [2.186, 10.43, 11.382], [6.062, 6.858, 6.049], [0.031, 0.716, 10.289], [9.345, 1.273, 7.893], [4.539, 5.926, 8.115], [10.679, 8.261, 15.277], [2.402, 7.455, 7.585], [0.629, 6.664, 10.543], [9.585, 5.311, 5.382], [2.678, 9.329, 12.453], [3.288, 7.31, 9.933], [4.741, 8.423, 7.636], [6.768, 9.502, 11.627], [2.183, 6.731, 11.01], [5.104, 2.772, 8.738], [8.054, 8.624, 12.209], [5.697, 9.625, 5.559], [1.774, 3.389, 8.092], [2.646, 5.278, 11.604], [5.662, 4.224, 6.624], [9.604, 5.164, 18.227], [3.788, 7.325, 8.391], [8.575, 7.535, 11.082], [4.616, 5.119, 22.165], [8.116, 10.372, 22.183], [6.366, 2.455, 21.068], [8.116, 1.34, 20.791], [7.824, 10.558, 17.188], [4.643, 0.674, 15.959], [6.368, 9.077, 22.552], [4.617, 3.866, 20.58], [8.12, 9.121, 20.598], [9.962, 0.904, 15.327], [2.068, 9.711, 13.892], [6.364, 6.266, 22.598], [6.363, 1.02, 22.604], [5.467, 6.837, 15.384], [6.457, 5.15, 18.236], [2.078, 8.604, 15.58], [3.026, 1.426, 17.0], [0.921, 3.875, 18.309], [6.245, 8.196, 18.871], [4.616, 1.339, 20.783], [10.319, 6.672, 16.918], [9.554, 1.285, 17.214], [4.615, 10.373, 22.18], [1.116, 1.34, 20.784], [1.116, 5.12, 22.17], [8.024, 4.007, 18.497], [4.618, 9.118, 20.596], [6.277, 1.474, 16.923], [8.114, 5.119, 22.168], [8.266, 7.599, 16.804], [2.866, 1.023, 22.601], [6.987, 4.857, 14.823], [5.504, 10.654, 18.335], [2.789, 2.952, 18.767], [2.868, 7.709, 21.077], [9.862, 3.827, 22.543], [9.819, 2.62, 18.937], [0.807, 4.2, 14.102], [4.808, 4.08, 18.502], [1.315, 9.319, 18.522], [9.869, 9.079, 22.554], [8.228, 8.924, 18.351], [1.453, 7.754, 17.337], [4.238, 4.274, 14.568], [8.116, 6.594, 20.785], [9.865, 2.458, 21.072], [8.92, 3.439, 13.979], [9.867, 7.71, 21.078], [2.868, 6.268, 22.598], [3.873, 5.42, 17.257], [6.359, 2.634, 18.938], [9.886, 7.819, 18.881], [4.679, 2.826, 17.01], [2.867, 3.827, 22.536], [1.111, 3.867, 20.586], [9.867, 1.022, 22.605], [2.866, 2.456, 21.066], [8.115, 3.867, 20.583], [1.198, 5.203, 16.941], [9.866, 6.267, 22.598], [1.118, 6.592, 20.784], [2.666, 1.966, 14.991], [1.116, 9.118, 20.596], [0.796, 2.29, 14.617], [1.116, 10.374, 22.179], [6.367, 7.71, 21.076], [6.365, 3.825, 22.537], [7.489, 6.742, 15.113], [4.109, 8.684, 16.848], [6.542, 2.22, 14.888], [4.617, 6.592, 20.779], [2.866, 9.08, 22.55], [4.056, 5.744, 15.5], [0.465, 1.224, 12.937], [8.084, 2.693, 16.962], [1.723, 10.297, 16.677], [3.051, 8.049, 19.093], [4.57, 2.019, 14.455], [3.06, 10.511, 18.685], [9.988, 10.264, 18.446], [1.883, 2.574, 11.347], [10.312, 9.896, 14.075], [0.899, 2.42, 16.868], [4.558, 9.124, 18.497]]}, "run_times": ["melt and quench of 2 cells with the learned potential PET-MAD, 64 runs (156 atoms): 2,168 to 6,032 s each on 4 vCPUs (AMD EPYC, Intel Xeon).", "r²SCAN relaxation, 128 runs (156 atoms): 76 to 901 s each on 16 vCPUs (AMD EPYC, Intel Xeon).", "HSE06 single point, 4 runs (156 atoms): 387 to 695 s each on 16 vCPUs (AMD EPYC)."]}